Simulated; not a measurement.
{"formula": "NiRhCu2", "space_group": "C2/m", "property": "Bader charges", "method": {"name": "r²SCAN, with Bader's analysis of the density", "program": "our DFT code", "known_error": "In our tests on over 100 crystals, our DFT code's and VASP's mean charges of an element differed by 0.01 e in the median, and by about 0.3 e at most, in perchlorates, where our DFT code's match a calculation with all the electrons."}, "notes": ["A Bader charge is not an oxidation state: in a salt it's usually smaller, and in an alloy it also counts how the atoms share the space.", "Our own script averages the atoms' charges, and gives any maximum of the density on a bond between two like atoms of a non-metal or metalloid to those atoms.", "Electrons between the atoms, as in an electride, count as an atom's unless the density has a maximum there."], "caution": "The crystal's structure or ground state is in some doubt; see the notes after the results.", "values": {"mean_charges_e": {"Ni": 0.05, "Rh": -0.3, "Cu": 0.12}, "mean_basin_volumes_Å3": {"Ni": 10.9, "Rh": 14.8, "Cu": 10.9}}, "structure": {"cell": {"a": 8.53, "b": 2.57, "c": 4.415, "beta": 100.8}, "sites": [["Ni", "2a", 0, 0, 0], ["Rh", "2d", 0, 0.5, 0.5], ["Cu", "4i", 0.253, 0, 0.7577]], "relaxed_in": "r²SCAN", "starting_structure": "a calculated one from the Alexandria database"}, "ground_state": {"method": "r²SCAN", "program": "our DFT code", "energy_above_hull_meV_per_atom": 52, "magnetic_order": "ferromagnetic", "kind_of_order_is_decided_in_this_method": false}, "notes_on_the_results": {"notes": ["The remaining notes are on the crystal's structure and ground state.", "The magnetic order is undecided, since the lowest states are too close to rank with confidence. DFT often gives a metal weak moments that the real one lacks, so this one's may not be real.", "The ground state leaves out spin–orbit coupling, which is strong on Rh, and can change or remove the moments, and with them the order and any gap."]}, "run_times": {"this_property": ["Our DFT code, r²SCAN single point with Bader charges (4 atoms, 5,120 k-points, spin-polarised): 2.0 min on 16 vCPUs (Intel Xeon)."]}}